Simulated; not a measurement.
{"formula": "Cr4Al13Si4", "space_group": "F-43m", "property": "Raman spectrum", "method": {"name": "harmonic modes at Γ, from force constants by displacements in r²SCAN", "program": "The DFT code, with our own scripts for the modes and their symmetries", "known_error": "In our tests on 8 metals, half of 23 measured Raman lines were met within 2.1%, but three were 13 to 15% off."}, "notes": ["Only a few kinds of bond are examined in naming a mode's motion, so it may also stretch others.", "The lines' areas aren't calculated.", "Scattering by magnons is left out.", "The k-points can move a metal's low modes far: in our tests a denser mesh raised one by half in one metal, and made a large imaginary one real in another.", "The remaining notes are on the crystal's structure and ground state.", "r²SCAN puts the magnetic metals Cr, Fe and Co too low in energy beside many of their compounds, so one that has been made can seem unstable, most of all where that element is among its competing phases.", "r²SCAN can give a metal moments that are too large, or that the real one lacks, and can choose the wrong order."], "caution": "Some of these results are doubtful; see the notes after them.", "structure": {"cell": {"a": 10.839}, "sites": [["Cr", "16e", 0.342, 0.342, 0.342], ["Al", "4a", 0, 0, 0], ["Al", "24f", 0.3095, 0, 0], ["Al", "24g", 0.5584, 0.25, 0.25], ["Si", "16e", 0.1275, 0.1275, 0.1275]], "relaxed_in": "r²SCAN", "starting_structure": "a calculated one from the Materials Project"}, "values": {"lines_allowed_by_symmetry": 18, "strongest_line_cm-1": null, "strongest_line_percent_of_area": null, "strongest_line_efficiency_1e-9_per_cm_per_sr": null, "total_efficiency_1e-9_per_cm_per_sr": null, "lines": [{"frequency_cm-1": 145, "symmetry": "E", "kinetic_energy_and_motion": "Al 88%"}, {"frequency_cm-1": 174, "symmetry": "T2", "kinetic_energy_and_motion": "Al 68%, Si 16%, Cr 16%"}, {"frequency_cm-1": 184, "symmetry": "T2", "kinetic_energy_and_motion": "Al 93%"}, {"frequency_cm-1": 199, "symmetry": "E", "kinetic_energy_and_motion": "Al 92%"}, {"frequency_cm-1": 212, "symmetry": "T2", "kinetic_energy_and_motion": "Al 77%"}, {"frequency_cm-1": 238, "symmetry": "T2", "kinetic_energy_and_motion": "Al 83%, Cr 16%"}, {"frequency_cm-1": 242, "symmetry": "T2", "kinetic_energy_and_motion": "Al 78%, Cr 15%"}, {"frequency_cm-1": 275, "symmetry": "E", "kinetic_energy_and_motion": "Cr 50%, Si 36%; stretches Al–Si"}, {"frequency_cm-1": 281, "symmetry": "A1", "kinetic_energy_and_motion": "Al 98%"}, {"frequency_cm-1": 290, "symmetry": "A1", "kinetic_energy_and_motion": "Al 94%"}, {"frequency_cm-1": 295, "symmetry": "T2", "kinetic_energy_and_motion": "Al 95%"}, {"frequency_cm-1": 327, "symmetry": "T2", "kinetic_energy_and_motion": "Cr 40%, Si 31%, Al 29%; stretches Al–Si"}, {"frequency_cm-1": 338, "symmetry": "A1", "kinetic_energy_and_motion": "Cr 78%, Si 15%"}, {"frequency_cm-1": 340, "symmetry": "T2", "kinetic_energy_and_motion": "Si 42%, Cr 37%, Al 21%; stretches Al–Si"}, {"frequency_cm-1": 364, "symmetry": "E", "kinetic_energy_and_motion": "Cr 47%, Si 47%; stretches Al–Si and Cr–Si"}, {"frequency_cm-1": 422, "symmetry": "T2", "kinetic_energy_and_motion": "Al 79%, Cr 21%"}, {"frequency_cm-1": 471, "symmetry": "A1", "kinetic_energy_and_motion": "Si 84%; stretches Cr–Si"}, {"frequency_cm-1": 509, "symmetry": "T2", "kinetic_energy_and_motion": "Si 68%, Al 25%; stretches Cr–Si and Al–Si"}], "optical_modes_by_where_symmetry_allows_them": {"Raman": "4A1 + 4E", "Raman and infrared": "10T2", "neither Raman nor infrared": "6T1"}}, "ground_state": {"method": "r²SCAN", "program": "dft", "energy_above_hull_meV_per_atom": 29, "magnetic_order": "ferromagnetic"}, "notes_on_the_results": {"notes": ["In r²SCAN the crystal has no gap, so any laser would be in resonance.", "A separate calculation of its harmonic spectrum, by frozen waves, found no imaginary mode at its own wavevectors."]}, "run_times": {"this_property": ["r²SCAN finite-difference Γ-point phonons with their ground state (21 atoms, 7×7×7 k-mesh, spin-polarised): 12 min on 16 vCPUs (AMD EPYC)."]}}